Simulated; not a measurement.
{"formula": "SrSnSe2", "space_group": "Pmn2_1", "property": "Bader charges", "method": {"name": "r²SCAN+rVV10, with Bader's analysis of the density", "program": "our DFT code", "known_error": "In our tests on over 100 crystals, our DFT code's and VASP's mean charges of an element differed by 0.01 e in the median, and by about 0.3 e at most, in perchlorates, where our DFT code's match a calculation with all the electrons."}, "notes": ["Sites are numbered by element in the order of the structure's list, and are given only where an element's atoms differ by 0.05 e or more.", "A Bader charge is not an oxidation state: in a salt it's usually smaller, and in an alloy it also counts how the atoms share the space.", "Our own script averages the atoms' charges, and gives any maximum of the density on a bond between two like atoms of a non-metal or metalloid to those atoms.", "The values leave out spin–orbit coupling."], "caution": "The crystal's structure or ground state is in some doubt; see the notes after the results.", "values": {"mean_charges_e": {"Sr": 1.5, "Sn": 0.91, "Se": -1.2}, "charges_of_unlike_sites_e": {"Se1": -1.0, "Se2": -1.41}, "mean_basin_volumes_Å3": {"Sr": 19.3, "Sn": 25.2, "Se": 36.0}}, "structure": {"cell": {"a": 4.314, "b": 12.328, "c": 4.385}, "sites": [["Sr", "2a", 0, 0.1289, 0], ["Sn", "2a", 0, 0.6232, 0.0005], ["Se", "2a", 0, 0.3801, 0.9292], ["Se", "2a", 0, 0.8733, 0.0017]], "relaxed_in": "r²SCAN+rVV10", "starting_structure": "a calculated one from the Open Quantum Materials Database"}, "ground_state": {"method": "r²SCAN+rVV10", "program": "our DFT code", "energy_above_hull_meV_per_atom": 42, "magnetic_order": "none"}, "notes_on_the_results": {"notes": ["The remaining notes are on the crystal's structure and ground state.", "Another structure of this formula, one from Alexandria in space group Cm, lies 23 meV per atom below the crystal.", "At its size, the gap in r²SCAN+rVV10 is typically 20 to 40% too narrow, by our tests, and can be under half the real one."]}, "run_times": {"this_property": ["Our DFT code, r²SCAN+rVV10 single point with Bader charges (8 atoms, 168 k-points): 24 s on 4 vCPUs (AMD EPYC)."]}}